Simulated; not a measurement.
{"formula": "Sr3Sc2O6", "space_group": "I4/mmm", "property": "point defect", "of": {"defect": "interstitial Sc"}, "method": {"name": "HSE06 supercell at one k-point, with the atoms held where r²SCAN left them after a search in PBEsol, and corrected for its size", "program": "VASP 6.6.1, with our DFT code for the band gap and the permittivities, and pydefect 0.10.1 for the correction"}, "notes": ["Charges from +3 to +1 were calculated, in a supercell of 99 atoms whose images lie 12.2 Å apart. There, at one mean-value k-point, away from Γ, VASP relaxed eight defect structures with PBEsol, and then, with r²SCAN, the best at each charge that the defect held. A relaxation stops, often at its first step in the second functional, once it is predicted to gain under 4 meV more in the first or 8 meV in the second, and that gain is counted. One that runs out of steps may have up to 50 meV left. The size correction (after Kumagai and Oba) uses a static permittivity of 14 to 30 by axis.", "Where Sc has a partly filled d or f shell, its levels are less sure, since its structures and spins come from semilocal functionals, and a hybrid too can misplace such a shell.", "Each charge's spin was chosen at a k-point that splits degenerate levels, and in PBEsol unless another came close there, so a higher one may be the true one. Only its likeliest places were calculated, so a lower one may have been missed. Only the nearest neighbours are listed, so longer bonds may be left out.", "The remaining notes are on the crystal's structure and ground state.", "The gap in r²SCAN is typically 20 to 30% too narrow, by our tests."], "caution": "Some of these results are doubtful; see the notes after them.", "structure": {"cell": {"a": 4.056, "c": 20.066}, "sites": [["Sr", "2a", 0, 0, 0], ["Sr", "4e", 0, 0, 0.1811], ["Sc", "4e", 0, 0, 0.3986], ["O", "4e", 0, 0, 0.3013], ["O", "8g", 0, 0.5, 0.0826]], "relaxed_in": "r²SCAN", "starting_structure": "a calculated one, made by putting other elements into a structure from the Materials Project or the Crystallography Open Database and relaxing it with the learned potential PET-OMat"}, "values": {"host_band_gap_eV": 4.04, "stable_charges": null, "transition_levels": [{"charges": "+3/+2", "above_valence_band_eV": 2.99, "below_conduction_band_eV": 1.05}, {"charges": "+2/+1", "above_valence_band_eV": null, "below_conduction_band_eV": null}, {"charges": "+1/0", "above_valence_band_eV": null, "below_conduction_band_eV": null}]}, "ground_state": {"method": "r²SCAN", "program": "our DFT code", "energy_above_hull_meV_per_atom": 35, "magnetic_order": "none"}, "notes_on_the_results": {"notes": ["VASP then ran HSE06 on two of the defect's structures and on the perfect cell, with the atoms held. Those are the states that were stable in r²SCAN or might become so, with any other spin that lay lowest in PBEsol but that neither of the two could hold, and the hybrid hasn't tested any other charge. The valence-band top is the perfect cell's highest level, moved by r²SCAN's step from its k-point to the true top, and the gap of 4.0 eV is HSE06's by our DFT code.", "As the Fermi level rises through the gap, the defect's charge seems to go from +3 to +2, then +1, then 0. (+3/+2) lies 2.99 eV above the valence-band top and 1.05 eV below the conduction-band bottom. (+2/+1) isn't settled: at a charge of +1, a further electron may well be held like the one before it, but this method can't show by how much. (+1/0) isn't settled: at a charge of +1, a further electron may well be held like the one before it, but this method can't show by how much. It isn't known whether the defect can turn negative.", "Counting from the valence-band top, the study from r²SCAN's energies, in the same gap, has (+3/+2) at 2.84 eV; (+2/+1) not settled; (+1/0) not settled. That study's energy at a charge of +2 isn't plain r²SCAN's, whose self-interaction tends to spread a carrier. The trapped electron's energy is taken from its orbital, as calculated in the same structure without that carrier. Not all of that study's levels are settled.", "At a charge of +3, it has 4 O at 1.98 Å. At a charge of +2, with one unpaired electron and 57% of the atoms' spin on two Sc, it has 5 O at 2.00 to 2.20 Å, and one O atom has moved 0.9 Å towards it.", "With self-interaction taken out, the study in r²SCAN traps an electron 1.21 eV from the conduction-band bottom, at a charge of +2. Methods can differ by half an eV or more on such a carrier, even on one structure.", "HSE06 often makes so wide a gap too narrow, by a few tenths of an eV or, in the widest, by over 2 eV, so levels may lie further from one edge or both than is given, and one just inside the true gap may be missed."], "on_the_method": {"known_error": "This sort of defect wasn't checked systematically, but donors' levels deeper than 0.1 eV were 0.3 eV from measured ones on average, and anion vacancies' 0.5 eV."}}, "run_times": {"this_property": ["Our DFT code, r²SCAN single point (11 atoms, 64 k-points): 7 s on 4 vCPUs (AMD EPYC).", "Our DFT code, HSE06 single point with band energies (11 atoms, 49 k-points, bands at 2 k-points): 30 s on 16 vCPUs (AMD EPYC).", "Our DFT code, r²SCAN single point with band energies (11 atoms, 147 k-points, bands at 4 k-points): 10 s on 4 vCPUs (AMD EPYC).", "Our DFT code, r²SCAN DFPT Γ-point phonons, permittivity and Born charges with their ground state (11 atoms, 64 k-points, further k-points of its own for the field's response): 15 s on 16 vCPUs (AMD EPYC).", "pydefect, finite-size charge corrections, 22 runs: 2 to 4 s each on 4 vCPUs, summing to 58 s.", "Its runs, timed or not, include those on the perfect crystal, and the semilocal search for the defect's structures."]}}